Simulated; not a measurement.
{"formula": "C20H16", "space_group": "P-1", "property": "Bader charges", "method": {"name": "r²SCAN+rVV10, with Bader's analysis of an all-electron density by linearised augmented plane waves (LAPW), on the structure that was relaxed by PAW", "program": "dft", "known_error": "We give no figure for the error by LAPW, which is used since the crystal has a C–C bond under 1.3 Å. How the electrons of a short C–C bond, triple or double, are divided between its two carbons is sensitive to the method and the basis, so those carbons' own charges are less sure than an element's mean."}, "notes": ["Sites are numbered by element in the order of the structure's list, and are given only where an element's atoms differ by 0.05 e or more.", "A Bader charge is not an oxidation state: in a salt it's usually smaller, and in an alloy it also counts how the atoms share the space.", "Our own script averages the atoms' charges, and gives any maximum of the density on a bond between two like atoms of a non-metal or metalloid to those atoms.", "The remaining notes are on the crystal's structure and ground state.", "In a crystal of molecules, the gap in r²SCAN+rVV10 was typically 35 to 45% narrower than by G₀W₀ in our tests."], "values": {"mean_charges_e": {"C": -0.03, "H": 0.04}, "charges_of_unlike_sites_e": {"C1": -0.02, "C2": 0.0, "C3": -0.03, "C4": -0.36, "C5": 0.06, "C6": -0.02, "C7": 0.04, "C8": 0.04, "C9": -0.02, "C10": -0.02, "C11": -0.01, "C12": 0.0, "C13": -0.01, "C14": -0.37, "C15": 0.07, "C16": -0.04, "C17": 0.05, "C18": 0.04, "C19": -0.03, "C20": 0.0, "H1": 0.03, "H2": 0.19, "H3": 0.0, "H4": 0.06, "H5": 0.01, "H6": 0.03, "H7": 0.02, "H8": -0.01, "H9": 0.17, "H10": 0.03, "H11": 0.01, "H12": 0.04, "H13": 0.01, "H14": -0.01, "H15": 0.03, "H16": 0.0}, "mean_basin_volumes_Å3": {"C": 10.7, "H": 6.6}}, "structure": {"cell": {"a": 7.495, "b": 7.689, "c": 12.196, "alpha": 78.5, "beta": 72.27, "gamma": 74.22}, "sites": [["C", "2i", 0.0144, 0.1269, 0.1478], ["C", "2i", 0.0164, 0.7496, 0.5816], ["C", "2i", 0.0463, 0.2556, 0.5138], ["C", "2i", 0.0556, 0.124, 0.2366], ["C", "2i", 0.1008, 0.1242, 0.3413], ["C", "2i", 0.1905, 0.1172, 0.5467], ["C", "2i", 0.2018, 0.6272, 0.2014], ["C", "2i", 0.217, 0.654, 0.5878], ["C", "2i", 0.2148, 0.5156, 0.0192], ["C", "2i", 0.2469, 0.9855, 0.375], ["C", "2i", 0.2467, 0.6454, 0.0714], ["C", "2i", 0.2772, 0.9685, 0.4841], ["C", "2i", 0.2808, 0.2006, 0.831], ["C", "2i", 0.3004, 0.3311, 0.8635], ["C", "2i", 0.3192, 0.4826, 0.9058], ["C", "2i", 0.3528, 0.769, 0.9998], ["C", "2i", 0.3633, 0.7863, 0.5416], ["C", "2i", 0.3727, 0.4949, 0.2515], ["C", "2i", 0.4572, 0.7369, 0.8872], ["C", "2i", 0.4588, 0.5828, 0.8427], ["H", "2i", 0.0336, 0.641, 0.4295], ["H", "2i", 0.0202, 0.8636, 0.9321], ["H", "2i", 0.0734, 0.5719, 0.2402], ["H", "2i", 0.1238, 0.4244, 0.0705], ["H", "2i", 0.1709, 0.7609, 0.2295], ["H", "2i", 0.2218, 0.5955, 0.6765], ["H", "2i", 0.2208, 0.1151, 0.6284], ["H", "2i", 0.2678, 0.5424, 0.5347], ["H", "2i", 0.2611, 0.083, 0.8065], ["H", "2i", 0.3233, 0.8799, 0.3193], ["H", "2i", 0.3157, 0.385, 0.3115], ["H", "2i", 0.3705, 0.8796, 0.0358], ["H", "2i", 0.4073, 0.8057, 0.615], ["H", "2i", 0.4167, 0.5717, 0.3012], ["H", "2i", 0.443, 0.1784, 0.162], ["H", "2i", 0.4915, 0.7169, 0.4815]], "relaxed_in": "r²SCAN+rVV10", "starting_structure": "a measured one from the Crystallography Open Database"}, "ground_state": {"method": "r²SCAN+rVV10", "program": "dft", "energy_above_hull_meV_per_atom": 277, "magnetic_order": "none"}, "notes_on_the_results": {"notes": ["The remaining notes are on the crystal's structure and ground state.", "Its volume ends 5% smaller than in the measured structure from which it began. The calculation leaves out thermal and zero-point expansion."]}, "run_times": {"this_property": ["r²SCAN+rVV10 all-electron LAPW single point with Bader charges (72 atoms, 75 k-points): 12 min on 16 vCPUs (Intel Xeon)."]}}